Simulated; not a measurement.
{"formula": "CoMnAlO4", "space_group": "P4_122", "property": "phonon spectrum", "method": {"name": "harmonic phonons by finite displacements in r²SCAN+U", "program": "The DFT code for the forces and phonopy 4.13 for the interpolation, with our own scripts for the force constants and sums", "known_error": "In our tests of r²SCAN on magnetic insulators, mostly with a U, the highest optical frequency at Γ, without any longitudinal shift, was typically 1% from the measured one and at worst 35% (17 crystals), and the entropy, which lacks the spins' part, up to 22% too low (4)."}, "notes": ["The force constants are from frozen waves at 6 distinct wavevectors, on a superlattice that is at least 11 Å across.", "The LO–TO splitting is from Born charges and ε∞ found by perturbation theory with PBEsol+U, on the crystal as relaxed in PBEsol+U, with a U of 3.32 eV on Co and 3.9 eV on Mn, so the longitudinal modes and the highest frequency are less sure than the rest.", "The optical frequencies at Γ are without the shift of the longitudinal modes.", "The sums over the modes are given whether or not the crystal survives to each temperature, and leave out anharmonicity, thermal expansion and the spins' part.", "The forces are those of its calculated ferrimagnetic order at 0 K.", "An instability between the calculated wavevectors could be missed, as could a weak one to a uniform strain.", "The Debye temperature is that of a Debye spectrum with the same mean frequency, and can lie far from the usual one, which rests on the sound waves.", "The dispersion's lines are in the reciprocal axes of the conventional cell, and run from Γ up to the wave that doubles the primitive cell. A point with * is interpolated, which is least sure for the lowest branches, and can make a real mode imaginary. At ζ = 0 the longitudinal modes have their shift for that direction.", "The remaining notes are on the crystal's structure and ground state.", "In our tests on oxides, the gap in r²SCAN with a U missed measured ones by 0.5 eV on average, and was about as often too wide as too narrow.", "r²SCAN+U can choose the wrong magnetic order, or give one to a crystal that really has none."], "structure": {"cell": {"a": 5.731, "c": 8.635}, "sites": [["Co", "4c", 0.2484, 0.2484, 0.375], ["Mn", "4a", 0, 0.2575, 0], ["Al", "4b", 0.5, 0.2561, 0], ["O", "8d", 0.0379, 0.2567, 0.749], ["O", "8d", 0.2587, 0.4819, 0.9788]], "relaxed_in": "r²SCAN+U (U = 2.3 eV on Co and 1.7 eV on Mn)", "starting_structure": "a calculated one from the Open Quantum Materials Database"}, "values": {"has_imaginary_modes": false, "highest_frequency_cm-1": 733, "optical_frequencies_at_gamma_cm-1": [133, 136, 139, 145, 169, 169, 185, 189, 192, 194, 194, 195, 195, 203, 203, 205, 230, 234, 246, 252, 252, 265, 265, 283, 288, 304, 304, 310, 314, 339, 341, 341, 351, 358, 367, 370, 371, 371, 415, 416, 417, 417, 430, 434, 451, 451, 454, 466, 466, 488, 489, 493, 497, 497, 504, 504, 510, 526, 538, 543, 543, 560, 560, 570, 576, 589, 592, 600, 600, 609, 614, 614, 616, 628, 641, 676, 676, 696, 696, 702, 714], "highest_longitudinal_frequency_at_gamma_cm-1": 716, "frequencies_at_zone_boundary_cm-1": {"X": [84, 98, 124, 130, 140, 146, 156, 157, 167, 171, 184, 185, 191, 202, 208, 214, 214, 222, 228, 241, 242, 242, 247, 271, 287, 297, 301, 310, 311, 311, 330, 330, 339, 344, 350, 355, 365, 373, 384, 390, 395, 413, 414, 414, 414, 423, 426, 430, 440, 442, 448, 465, 466, 475, 482, 489, 501, 502, 517, 517, 527, 534, 550, 560, 563, 565, 572, 576, 578, 583, 598, 598, 615, 623, 625, 648, 648, 663, 686, 689, 699, 711, 716, 733], "Z": [84, 84, 84, 84, 130, 130, 156, 156, 167, 167, 190, 190, 192, 192, 196, 196, 205, 205, 217, 217, 239, 239, 251, 251, 258, 258, 279, 279, 312, 312, 318, 318, 343, 343, 350, 350, 369, 369, 385, 385, 390, 390, 422, 422, 438, 438, 449, 449, 455, 455, 484, 484, 485, 485, 498, 498, 503, 503, 511, 511, 532, 532, 563, 563, 568, 568, 570, 570, 585, 585, 596, 596, 613, 613, 621, 621, 664, 664, 675, 675, 695, 695, 710, 710], "R": [102, 102, 105, 105, 134, 134, 146, 146, 175, 175, 185, 185, 202, 202, 206, 206, 214, 214, 242, 242, 265, 265, 275, 275, 280, 280, 304, 304, 305, 305, 327, 327, 339, 339, 354, 354, 375, 375, 377, 377, 403, 403, 411, 411, 422, 422, 431, 431, 449, 449, 456, 456, 472, 472, 476, 476, 500, 500, 517, 517, 538, 538, 545, 545, 563, 563, 577, 577, 584, 584, 601, 601, 615, 615, 627, 627, 672, 672, 680, 680, 705, 705, 725, 725], "M": [138, 147, 147, 148, 151, 151, 154, 156, 193, 193, 194, 195, 197, 202, 202, 206, 216, 238, 238, 242, 274, 274, 286, 288, 288, 289, 290, 298, 308, 331, 331, 333, 338, 349, 349, 352, 358, 358, 369, 395, 401, 408, 408, 420, 422, 422, 425, 428, 431, 436, 444, 444, 456, 462, 494, 494, 505, 505, 528, 533, 554, 561, 576, 579, 579, 581, 583, 583, 584, 584, 599, 614, 622, 626, 626, 634, 655, 659, 664, 664, 692, 693, 693, 700], "A": [145, 145, 151, 151, 153, 153, 154, 154, 191, 191, 195, 195, 197, 197, 206, 206, 232, 232, 235, 235, 255, 255, 282, 282, 294, 294, 311, 311, 320, 320, 332, 332, 342, 342, 352, 352, 362, 362, 384, 384, 394, 394, 410, 410, 422, 422, 434, 434, 438, 438, 441, 441, 469, 469, 470, 470, 523, 523, 524, 524, 561, 561, 568, 568, 576, 576, 579, 579, 595, 595, 603, 603, 622, 622, 634, 634, 658, 658, 667, 667, 691, 691, 698, 698]}, "dispersion_cm-1": {"(ζ, 0, 0)": {"ζ = 0": [0, 0, 0, 133, 136, 139, 145, 169, 169, 185, 189, 192, 194, 194, 195, 196, 203, 205, 207, 230, 234, 246, 252, 252, 265, 265, 283, 288, 304, 304, 310, 314, 339, 341, 343, 351, 358, 367, 370, 371, 374, 415, 416, 417, 423, 430, 434, 451, 454, 456, 467, 467, 488, 489, 493, 497, 498, 504, 510, 526, 530, 538, 543, 552, 560, 570, 576, 579, 589, 592, 601, 601, 609, 614, 616, 628, 641, 676, 676, 696, 696, 702, 714, 716], "ζ = 1/4*": [44, 67, 116, 129, 136, 141, 160, 164, 171, 176, 182, 185, 191, 197, 201, 203, 207, 213, 226, 228, 235, 248, 257, 263, 268, 278, 295, 296, 303, 306, 320, 321, 334, 347, 352, 355, 359, 371, 381, 387, 393, 402, 412, 413, 422, 426, 434, 435, 443, 449, 463, 464, 477, 483, 488, 495, 509, 511, 511, 519, 520, 522, 544, 547, 565, 567, 574, 581, 591, 594, 594, 602, 605, 624, 627, 633, 645, 666, 692, 693, 696, 702, 711, 726], "ζ = 1/2": [84, 98, 124, 130, 140, 146, 156, 157, 167, 171, 184, 185, 191, 202, 208, 214, 214, 222, 228, 241, 242, 242, 247, 271, 287, 297, 301, 310, 311, 311, 330, 330, 339, 344, 350, 355, 365, 373, 384, 390, 395, 413, 414, 414, 414, 423, 426, 430, 440, 442, 448, 465, 466, 475, 482, 489, 501, 502, 517, 517, 527, 534, 550, 560, 563, 565, 572, 576, 578, 583, 598, 598, 615, 623, 625, 648, 648, 663, 686, 689, 699, 711, 716, 733]}, "(ζ, ζ, 0)": {"ζ = 0": [0, 0, 0, 133, 136, 139, 145, 169, 169, 185, 189, 192, 194, 194, 195, 196, 203, 205, 207, 230, 234, 246, 252, 252, 265, 265, 283, 288, 304, 304, 310, 314, 339, 341, 343, 351, 358, 367, 370, 371, 374, 415, 416, 417, 423, 430, 434, 451, 454, 456, 467, 467, 488, 489, 493, 497, 498, 504, 510, 526, 530, 538, 543, 552, 560, 570, 576, 579, 589, 592, 601, 601, 609, 614, 616, 628, 641, 676, 676, 696, 696, 702, 714, 716], "ζ = 1/4*": [90, 100, 141, 142, 143, 155, 156, 162, 177, 183, 184, 184, 187, 198, 203, 206, 216, 221, 222, 229, 232, 240, 263, 274, 279, 288, 290, 301, 308, 320, 322, 331, 342, 343, 351, 358, 368, 374, 378, 388, 399, 404, 405, 412, 418, 428, 429, 438, 439, 444, 452, 453, 468, 469, 492, 494, 510, 513, 524, 526, 529, 542, 543, 554, 557, 562, 576, 583, 585, 588, 598, 610, 616, 625, 629, 641, 642, 679, 680, 691, 695, 696, 704, 714], "ζ = 1/2": [138, 147, 147, 148, 151, 151, 154, 156, 193, 193, 194, 195, 197, 202, 202, 206, 216, 238, 238, 242, 274, 274, 286, 288, 288, 289, 290, 298, 308, 331, 331, 333, 338, 349, 349, 352, 358, 358, 369, 395, 401, 408, 408, 420, 422, 422, 425, 428, 431, 436, 444, 444, 456, 462, 494, 494, 505, 505, 528, 533, 554, 561, 576, 579, 579, 581, 583, 583, 584, 584, 599, 614, 622, 626, 626, 634, 655, 659, 664, 664, 692, 693, 693, 700]}, "(0, 0, ζ)": {"ζ = 0": [0, 0, 0, 133, 136, 139, 146, 169, 169, 185, 190, 192, 194, 194, 195, 195, 203, 203, 205, 230, 234, 252, 252, 253, 265, 265, 283, 293, 304, 304, 310, 314, 339, 341, 341, 351, 358, 370, 371, 371, 409, 416, 417, 417, 430, 434, 451, 451, 454, 467, 467, 481, 488, 493, 497, 497, 504, 504, 510, 518, 538, 543, 543, 560, 560, 568, 570, 576, 589, 592, 600, 600, 609, 614, 614, 616, 641, 670, 676, 676, 696, 696, 702, 714], "ζ = 1/4*": [44, 44, 68, 116, 117, 147, 156, 164, 166, 185, 188, 191, 192, 192, 195, 198, 201, 206, 207, 226, 231, 241, 255, 261, 262, 263, 269, 296, 307, 308, 311, 317, 341, 343, 346, 351, 363, 370, 376, 377, 399, 405, 418, 424, 435, 440, 446, 448, 452, 467, 473, 482, 488, 490, 493, 502, 504, 506, 507, 517, 534, 536, 555, 558, 567, 567, 570, 578, 583, 591, 593, 601, 611, 613, 618, 620, 649, 672, 674, 676, 690, 700, 705, 713], "ζ = 1/2": [84, 84, 84, 84, 130, 130, 156, 156, 167, 167, 190, 190, 192, 192, 196, 196, 205, 205, 217, 217, 239, 239, 251, 251, 258, 258, 279, 279, 312, 312, 318, 318, 343, 343, 350, 350, 369, 369, 385, 385, 390, 390, 422, 422, 438, 438, 449, 449, 455, 455, 484, 484, 485, 485, 498, 498, 503, 503, 511, 511, 532, 532, 563, 563, 568, 568, 570, 570, 585, 585, 596, 596, 613, 613, 621, 621, 664, 664, 675, 675, 695, 695, 710, 710]}}, "density_of_states": {"bin_width_cm-1": 40, "percent_of_modes": [0, 1, 2, 6, 8, 7, 6, 6, 7, 6, 8, 7, 6, 6, 8, 6, 3, 7, 0]}, "mean_frequency_cm-1": 402, "mean_frequency_by_element_cm-1": {"Co": 215, "Mn": 289, "Al": 409, "O": 476}, "debye_temperature_of_the_mean_frequency_K": 772, "widest_gap_cm-1": 0, "zero_point_energy_meV_per_atom": 74.8, "vibrational_free_energy_meV_per_atom": {"50 K": 75, "100 K": 74, "200 K": 68, "298 K": 56, "600 K": -17, "1000 K": -167}, "vibrational_entropy_J_per_K_mol_atoms": {"50 K": 0.4, "100 K": 2.6, "200 K": 9.0, "298 K": 15.3, "600 K": 29.9, "1000 K": 41.9}, "isochoric_heat_capacity_J_per_K_mol_atoms": {"50 K": 1.3, "100 K": 5.5, "200 K": 13.4, "298 K": 18.1, "600 K": 22.8, "1000 K": 24.1}, "isochoric_specific_heat_at_298_K_J_per_g_K": 0.618, "mean_on_site_force_constant_N_per_m": {"Co": 195, "Mn": 335, "Al": 303, "O": 234}, "rms_displacement_along_one_axis_at_298_K_Å": {"Co": 0.067, "Mn": 0.061, "Al": 0.063, "O": 0.069}, "rms_displacement_along_one_axis_at_0_K_Å": {"Co": 0.039, "Mn": 0.037, "Al": 0.043, "O": 0.051}, "rms_displacement_by_axis_at_298_K_Å": {"Co": {"c": 0.069, "perpendicular to c": 0.066}, "Mn": {"c": 0.066, "perpendicular to c": 0.058}, "Al": {"c": 0.067, "perpendicular to c": 0.06}, "O": {"c": 0.071, "perpendicular to c": 0.067}}}, "ground_state": {"method": "r²SCAN+U", "program": "dft", "energy_above_hull_meV_per_atom": 16, "magnetic_order": "ferrimagnetic"}, "notes_on_the_results": {"notes": ["The zone's boundary is listed only where a wave doubles the cell. The softest mode there has 34% of its kinetic energy on O, 25% on Co, 22% on Mn and 19% on Al, and moves the atoms mostly perpendicular to c.", "The spectrum has no gap wider than 6 cm⁻¹."]}, "run_times": {"this_property": ["r²SCAN+U single point, 101 runs (spin-polarised): from 86 s (28 atoms, 256 k-points) to 10 min (56 atoms, 128 k-points) on 16 vCPUs, summing to 6.8 h.", "PBEsol+U single point, 3 runs (28 atoms, spin-polarised): from 22 s (36 k-points) to 45 s (150 k-points) on 4 vCPUs (AMD EPYC), summing to 91 s.", "PBEsol+U single point (28 atoms, 256 k-points, spin-polarised): 27 s on 16 vCPUs (AMD EPYC).", "PBEsol+U search for the lowest filling of the orbitals (28 atoms, 8 k-points, spin-polarised, light settings): 37 s on 4 vCPUs (AMD EPYC).", "PBEsol+U relaxation (28 atoms, 64 k-points, spin-polarised, 6 steps): 40 s on 16 vCPUs (Intel Xeon).", "PBEsol+U single point with band energies, 3 runs (28 atoms, 150 k-points, spin-polarised): from 26 s (bands at 13 k-points) to 35 s (bands at 67 k-points) on 16 vCPUs (AMD EPYC), summing to 88 s.", "PBEsol+U DFPT permittivity and Born charges with their ground state (28 atoms, 150 k-points, further k-points of its own for the field's response, spin-polarised): 2.5 min on 16 vCPUs (AMD EPYC).", "phonopy, phonon spectrum and thermal properties from given force constants (28 atoms): 5 s on 4 vCPUs (AMD EPYC).", "phonopy, phonon density of states from given force constants (28 atoms): 3 s on 4 vCPUs (AMD EPYC).", "phonopy, phonon dispersion from given force constants (28 atoms): 3 s on 4 vCPUs (AMD EPYC).", "Together these used 111 vCPU-hours."]}}